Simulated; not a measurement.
{"formula": "Sr4Bi4Mn2Nb4O23", "space_group": "C2/m", "property": "relaxed structure and formation energy", "method": {"name": "r²SCAN+U (U = 1.7 eV on Mn)", "program": "dft", "known_error": "On oxides and halides with a U in our tests, it missed measured formation enthalpies by 0.03 eV per atom and volumes by 1% on average. Its competing phases and elements may have used any of our builds. Put on one zero, their energies agreed within 0.13 meV per atom in nine of ten, but about one magnetic run in fifty ended in another state."}, "notes": ["The values with spin–orbit coupling rest on a further run, with no atom moved and the spins started along c. All the others leave it out. In our tests on four compounds of Pb, formation energies lay 0.12 eV per atom below measured enthalpies on average without the coupling, and 0.03 below with it.", "The hull is built from a list of measured and predicted phases of these elements, in the same method. Most of those were relaxed by a learned potential and then loosely by DFT, which in a few left the potential's cell as it was.", "The energies of the metals with a U, and of O₂, F₂ and Cl₂, each have a shift that is fitted to measured formation enthalpies.", "A label such as O1 counts that element's sites, in the structure's order.", "In our tests on oxides, the gap in r²SCAN with a U missed measured ones by 0.5 eV on average, and was about as often too wide as too narrow.", "r²SCAN+U can choose the wrong magnetic order, or give one to a crystal that really has none."], "caution": "Some of these results are doubtful; see the notes after them.", "structure": {"cell": {"a": 5.54, "b": 32.309, "c": 5.536, "beta": 90.18}, "sites": [["Sr", "8j", 0.242, 0.0573, 0.7572], ["Bi", "8j", 0.2131, 0.2115, 0.7553], ["Mn", "4i", 0.2497, 0, 0.2478], ["Nb", "8j", 0.2514, 0.3766, 0.7495], ["O", "2a", 0, 0, 0], ["O", "2b", 0, 0.5, 0], ["O", "2c", 0, 0, 0.5], ["O", "4g", 0, 0.1077, 0], ["O", "4g", 0, 0.2515, 0], ["O", "4g", 0, 0.3809, 0], ["O", "4h", 0, 0.1147, 0.5], ["O", "4h", 0, 0.2499, 0.5], ["O", "4h", 0, 0.3714, 0.5], ["O", "8j", 0.2066, 0.4417, 0.7131], ["O", "8j", 0.1795, 0.1797, 0.2156]], "relaxed_in": "r²SCAN+U (U = 1.7 eV on Mn)", "before_relaxation": {"source": "a calculated one from the Materials Project", "space_group": "C2/m", "cell": {"a": 5.61, "b": 32.598, "c": 5.61, "beta": 90.24}, "sites": [["Sr", "8j", 0.2406, 0.0589, 0.7594], ["Bi", "8j", 0.2492, 0.2124, 0.7505], ["Mn", "4i", 0.2449, 0, 0.2449], ["Nb", "8j", 0.2483, 0.3747, 0.7483], ["O", "2a", 0, 0, 0], ["O", "2b", 0, 0.5, 0], ["O", "2c", 0, 0, 0.5], ["O", "4g", 0, 0.1152, 0], ["O", "4g", 0, 0.25, 0], ["O", "4g", 0, 0.3808, 0], ["O", "4h", 0, 0.1192, 0.5], ["O", "4h", 0, 0.2501, 0.5], ["O", "4h", 0, 0.3781, 0.5], ["O", "8j", 0.2246, 0.441, 0.7246], ["O", "8j", 0.2457, 0.1838, 0.2456]]}}, "values": {"formation_energy_eV_per_atom": -2.575, "energy_above_hull_meV_per_atom": 35, "band_gap_eV": 1.22, "gap_is_direct": false, "least_direct_gap_eV": 1.45, "density_g_per_cm3": 6.82, "volume_Å3_per_atom": 13.39, "magnetic_order": "antiferromagnetic", "kind_of_order_is_decided_in_this_method": true, "net_moment_μB_per_formula_unit": 0.0, "formation_energy_with_spin_orbit_eV_per_atom": -2.524, "band_gap_with_spin_orbit_eV": 1.22, "dimensions_of_bonding": 3, "is_polar": false, "nearest_neighbours_Å": {"Nb–O": 1.87, "Mn–O": 1.91, "Bi–O": 2.22, "Sr–O": 2.5}, "neighbours": {"Sr": "11 O at 2.50 to 3.06 Å", "Bi": "6 O at 2.22 to 2.75 Å [1 more O at 3.16 Å]", "Mn": "5 O (2 at 1.91, 2 at 1.95 and 1 at 1.97 Å) [MnO₅ square pyramid]", "Nb": "6 O at 1.87 to 2.13 Å [NbO₆ octahedron, uneven bonds, angles 83 to 98°]", "O1, O2 and O3": "2 Mn at 1.95 to 1.97 Å (180° apart) and 4 Sr at 2.65 to 2.69 Å", "O4, O6 and O7": "2 Nb at 1.97 to 2.02 Å (151 to 172° apart) and 2 Sr at 2.50 to 2.80 Å", "O5": "4 Bi (2 at 2.22 and 2 at 2.40 Å)", "O8": "4 Bi (2 at 2.22 and 2 at 2.47 Å)", "O9": "2 Nb at 1.97 Å (170° apart) and 2 Sr at 3.06 Å", "O10": "1 Mn at 1.91 Å, 1 Nb at 2.13 Å (Mn–O–Nb 162°) and 4 Sr (2 at 2.59 to 2.62 and 2 at 2.95 to 2.98 Å)", "O11": "1 Nb at 1.87 Å and 2 Bi at 2.41 and 2.75 Å"}, "shortest_distances_of_other_pairs_Å": {"Sr–Mn": 3.29, "Sr–Nb": 3.46, "Bi–Bi": 3.6, "Sr–Sr": 3.7, "Bi–Nb": 3.83, "Mn–Mn": 3.89, "Nb–Nb": 3.9, "Mn–Nb": 3.99}, "lowest_mixture_of_other_formulas": [{"formula": "SrBi2Nb2O9", "space_group": "Cmc2_1", "share_of_atoms": 0.504, "formation_energy_eV_per_atom": -2.59, "structure_is_from": "the Materials Project"}, {"formula": "Sr2MnNbO6", "space_group": "C2/m", "share_of_atoms": 0.36, "formation_energy_eV_per_atom": -3.019, "structure_is_from": "the Materials Project"}, {"formula": "Bi2O3", "space_group": "P2_1/c", "share_of_atoms": 0.081, "formation_energy_eV_per_atom": -1.373, "structure_is_from": "the Materials Project"}, {"formula": "BiMn2O5", "space_group": "Pbam", "share_of_atoms": 0.029, "formation_energy_eV_per_atom": -1.814, "structure_is_from": "the Materials Project"}, {"formula": "Mn3O4", "space_group": "I4_1/amd", "share_of_atoms": 0.025, "formation_energy_eV_per_atom": -2.061}], "energy_above_that_mixture_meV_per_atom": 35}, "notes_on_the_results": {"notes": ["DFT reaches this structure both by itself and after a learned potential has taken the relaxation's first steps. No distortion of lower symmetry was looked for, except any that an order of spins or orbitals brings, so the crystal may be unstable against one.", "The crystal's relaxation moved far from the starting structure.", "Through its 11 O, Sr shares faces with 5 Sr, 2 Mn and 4 Nb, edges with 2 Mn, and corners with 7 Sr. Through its 6 O, Bi shares a face with 1 Bi, edges with 4 Bi, and corners with 3 Bi (Bi–O–Bi 112 to 120°) and 2 Nb. Through its 5 O, Mn shares faces with 4 Sr, edges with 4 Sr, and corners with 3 Mn (Mn–O–Mn 180°) and 2 Nb. Through its 6 O, Nb shares faces with 4 Sr, and corners with 2 Bi, 1 Mn and 4 Nb (Nb–O–Nb 151 to 172°).", "The formation energy is relative to fcc Sr (ferromagnetic in r²SCAN, unlike the real metal; the moments lower that metal by about 8 meV per Sr atom), rhombohedral Bi, Mn's fitted energy, bcc Nb and O₂'s fitted energy.", "No other structure of this formula was found to lie lower.", "Occupations of the d shells' natural orbitals, out of 1 for each spin, with U = 1.7 eV on Mn: Mn, majority 0.99 × 3, 0.94, 0.43 and minority 0.25, 0.20, 0.12, 0.11, 0.10.", "The electrons with a U may settle in several states, and this is the lowest that a search found in this cell.", "The band gap is indirect, from the zone-boundary point k = (0.5, 0.5, 0) to Γ. The least direct gap lies at Γ. Here k is in the reciprocal axes of the conventional cell."]}, "run_times": {"relaxation_and_ground_state": ["The learned potential PET-OMat, first guess at the structure, which DFT may not use (37 atoms): 12 s on 4 vCPUs (Intel Xeon).", "r²SCAN+U single point, 24 runs (spin-polarised): from 18 s (37 atoms, 15 k-points, light settings) to 1.9 min (37 atoms, 196 k-points) on 16 vCPUs (AMD EPYC), summing to 19 min.", "r²SCAN+U search for the lowest filling of the orbitals, 3 runs (37 atoms, 9 k-points, spin-polarised, light settings): 2.5 to 3.9 min each on 4 vCPUs (AMD EPYC), summing to 10 min.", "r²SCAN+U relaxation, 3 runs (37 atoms, spin-polarised): from 53 s (20 k-points, 6 steps) to 2.0 min (96 k-points, 7 steps) on 16 vCPUs (AMD EPYC), summing to 3.8 min.", "r²SCAN+U single point with band energies, 4 runs (37 atoms, spin-polarised): from 28 s (15 k-points, bands at 11 k-points) to 2.4 min (96 k-points, bands at 68 k-points) on 16 vCPUs (AMD EPYC), summing to 6.0 min.", "r²SCAN+U+SOC single point with band energies (37 atoms, 15 k-points, bands at 11 k-points): 46 s on 16 vCPUs (AMD EPYC).", "Together these used 8.6 vCPU-hours."]}}